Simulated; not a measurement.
{"formula": "CsRb2YF6", "space_group": "C2/m", "property": "Bader charges", "method": {"name": "r²SCAN, with Bader's analysis of the density", "program": "our DFT code", "known_error": "In our tests on over 100 crystals, our DFT code's and VASP's mean charges of an element differed by 0.01 e in the median, and by about 0.3 e at most, in perchlorates, where our DFT code's match a calculation with all the electrons."}, "notes": ["A Bader charge is not an oxidation state: in a salt it's usually smaller, and in an alloy it also counts how the atoms share the space.", "Our own script averages the atoms' charges, and gives any maximum of the density on a bond between two like atoms of a non-metal or metalloid to those atoms.", "The remaining notes are on the crystal's structure and ground state.", "The gap of a halide in r²SCAN is typically 25 to 35% too narrow, by our tests."], "values": {"mean_charges_e": {"Cs": 0.92, "Rb": 0.91, "Y": 2.36, "F": -0.85}, "mean_basin_volumes_Å3": {"Cs": 36.8, "Rb": 28.4, "Y": 12.3, "F": 19.0}}, "structure": {"cell": {"a": 11.502, "b": 6.742, "c": 6.876, "beta": 122.83}, "sites": [["Cs", "2a", 0, 0, 0], ["Rb", "4i", 0.2444, 0, 0.7196], ["Y", "2d", 0, 0.5, 0.5], ["F", "4i", 0.3018, 0, 0.1681], ["F", "8j", 0.0791, 0.275, 0.3743]], "relaxed_in": "r²SCAN", "starting_structure": "a calculated one from the Alexandria database"}, "ground_state": {"method": "r²SCAN", "program": "our DFT code", "energy_above_hull_meV_per_atom": 32, "magnetic_order": "none"}, "notes_on_the_results": {"notes": ["The remaining notes are on the crystal's structure and ground state.", "The crystal's relaxation began in space group P-1 with 10 atoms in the primitive cell, and ended within 0.03 Å of the higher symmetry of space group C2/m."]}, "run_times": {"this_property": ["Our DFT code, r²SCAN single point with Bader charges (10 atoms, 210 k-points): 14 s on 16 vCPUs (Intel Xeon)."]}}